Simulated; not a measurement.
{"formula": "Cs2VBr5", "space_group": "I4mm", "property": "electric field gradients and quadrupole couplings", "method": {"name": "r²SCAN+U+rVV10 (U = 1 eV on V)", "program": "dft", "known_error": "In our tests on 74 crystals, none a known magnet or with a U, 83 quadrupole couplings lay typically 10% from the measured ones, but small ones can be far off, and in four salts with nearly degenerate d orbitals Fe's Mössbauer splittings were mostly 1.6 to 3 times too large."}, "notes": ["The gradients are for atoms at rest. Vzz is the tensor's principal value of largest size. A coupling is the size of eQVzz/h, for the isotope's tabulated quadrupole moment Q (Stone, IAEA, INDC(NDS)-0833, 2021). A site's number counts its element's sites in the structure's order.", "The remaining notes are on the crystal's structure and ground state.", "In our tests on five chlorides and bromides, the gap in r²SCAN with a U was up to 1.5 eV too narrow.", "r²SCAN+U+rVV10 can choose the wrong magnetic order, or give one to a crystal that really has none."], "caution": "Some of these results are doubtful; see the notes after them.", "values": {"sites": {"Cs": {"Vzz_1e21_V_per_m2": 3.32, "asymmetry": 0.32, "isotope": "133Cs", "quadrupole_coupling_size_MHz": 0.276, "highest_NQR_line_MHz": 0.058}, "V": {"Vzz_1e21_V_per_m2": 8.43, "asymmetry": 0.89, "isotope": "51V", "quadrupole_coupling_size_MHz": 10.6, "highest_NQR_line_MHz": 2.08}, "Br1": {"Vzz_1e21_V_per_m2": 19.2, "asymmetry": 0.76, "Vzz_axis": "along c (towards a neighbouring V)", "isotope": "79Br", "quadrupole_coupling_size_MHz": 143, "highest_NQR_line_MHz": 78.3}, "Br2": {"Vzz_1e21_V_per_m2": 16.6, "asymmetry": 0.77, "Vzz_axis": "towards a neighbouring V", "isotope": "79Br", "quadrupole_coupling_size_MHz": 124, "highest_NQR_line_MHz": 67.8}}}, "structure": {"cell": {"a": 7.824, "c": 9.928}, "sites": [["Cs", "4b", 0, 0.5, 0], ["V", "2a", 0, 0, 0.2072], ["Br", "2a", 0, 0, 0.9672], ["Br", "8c", 0.224, 0.224, 0.2525]], "relaxed_in": "r²SCAN+U+rVV10 (U = 1 eV on V)", "starting_structure": "a calculated one from the Alexandria database"}, "ground_state": {"method": "r²SCAN+U+rVV10", "program": "dft", "energy_above_hull_meV_per_atom": 66, "magnetic_order": "ferromagnetic", "kind_of_order_is_decided_in_this_method": false}, "notes_on_the_results": {"notes": ["By Löwdin's projections, Br1's p orbital along the axis of Vzz holds 1.66 electrons, and the two across it 1.83 each on average; Br2's p orbital along the axis of Vzz holds 1.72 electrons, and the two across it 1.85 each on average. These counts move charge from anions to cations, so they compare only between sites with like neighbours, and to about 0.03 electron. In our tests an imbalance of under 0.2 electron followed the gradient poorly.", "The gradients are those of the magnetic state, whose order, uneven filling of the orbitals or slight distortion can give a site a gradient or an asymmetry that the structure's symmetry forbids. Where it makes a site's atoms differ, the largest is given. Vzz runs from +2.94 to +3.32 at Cs. An NQR line leaves out the hyperfine field of that order, which would split it.", "Where the asymmetry is near 1, Vzz's sign and axis say little.", "The remaining notes are on the crystal's structure and ground state.", "The magnetic order is undecided, since the lowest states are too close to rank with confidence. The spins lie 7.4 Å or more apart and hardly couple, so they would be paramagnetic at all but the lowest temperatures.", "The gap depends on the order: in r²SCAN+U+rVV10 and on the same k-points, another state, with opposed spins and no net moment, has a gap that is 0.07 eV wider.", "The electrons with a U may settle in several states, and this is the lowest that a search found in this cell."]}, "run_times": {"this_property": ["r²SCAN+U+rVV10 single point with electric field gradients (8 atoms, 128 k-points, spin-polarised): 2.1 min on 4 vCPUs (Intel Xeon).", "r²SCAN+U+rVV10 single point (8 atoms, 128 k-points, spin-polarised): 1.8 min on 4 vCPUs (Intel Xeon).", "Together these used 16 vCPU-minutes."]}}